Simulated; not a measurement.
{"formula": "Sr2MgIr", "space_group": "R3m", "property": "Mössbauer parameters", "of": {"nucleus": "193Ir"}, "method": {"name": "r²SCAN+rVV10", "program": "dft", "known_error": "These runs use's own PAW data, which differ from the ground state's."}, "notes": ["Spin–orbit coupling is left out, which can move the gradients at and beside Ir. In our tests it moved some heavy elements' by next to nothing, and Bi's in Bi₂Se₃ by over half."], "values": {"sites": {"Ir": {"isomer_shift_mm_per_s": 1.72, "quadrupole_splitting_mm_per_s": 1.02, "Vzz_1e21_V_per_m2": 6.61, "asymmetry": 0, "Vzz_axis": "along c"}}}, "structure": {"cell": {"a": 4.485, "c": 23.562}, "sites": [["Sr", "3a", 0, 0, 0], ["Sr", "3a", 0, 0, 0.1693], ["Mg", "3a", 0, 0, 0.4179], ["Ir", "3a", 0, 0, 0.7516]], "relaxed_in": "r²SCAN+rVV10", "starting_structure": "a calculated one from the Alexandria database"}, "ground_state": {"method": "r²SCAN+rVV10", "program": "dft", "energy_above_hull_meV_per_atom": 73, "magnetic_order": "none"}, "notes_on_the_results": {"notes": ["The parameters are for atoms at rest. Velocities are for the γ ray of 73 keV. The splitting has the sign of eQVzz, for the ground level's tabulated quadrupole moment Q of +751 mb (Stone, IAEA, INDC(NDS)-0833, 2021).", "By Löwdin's projections in the DFT code, Ir's d orbitals hold 8.58 electrons, and dxy + dx²−y² − (dxz + dyz)/2 − dz² is +0.01, with z along the axis of Vzz. These counts move charge from anions to cations, so they compare only between sites with like neighbours, and to about 0.03 electron. A positive imbalance makes Vzz more positive, but uneven p orbitals, which aren't counted, often outweigh it.", "The isomer shift is against Ir metal, from the density at the nucleus by a straight line that is fitted to the measured shifts of 7 sites. So few sites make the known error itself unsure, and five of them are complex ions, which we calculated in salts of our own choice."]}, "run_times": {"this_property": ["r²SCAN+rVV10 single point with electric field gradients (4 atoms, 8,000 k-points): 2.5 min on 4 vCPUs (Intel Xeon).", "r²SCAN+rVV10 single point with electric field gradients on a coarser k-mesh as a check (4 atoms, 2,916 k-points): 1.8 min on 4 vCPUs (Intel Xeon).", "r²SCAN+rVV10 single point (4 atoms, 1,728 k-points): 41 s on 4 vCPUs (AMD EPYC).", "Together these used 20 vCPU-minutes."]}}